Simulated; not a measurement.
{"formula": "Cs2InAlSe4", "space_group": "C2", "property": "band gap", "method": {"name": "HSE06, without phonons or spin–orbit coupling, but for the values that name the coupling", "program": "dft", "known_error": "In our tests on 150 semiconductors to which it gave 1 to 4 eV, HSE06 missed the measured gap by 0.3 eV on average, and was up to about 1 eV too narrow in ionic ones."}, "notes": ["HSE06's band edges were sought on its k-mesh, at points where the ground state's bands lie at or near their edges, and where its own levels pointed to a narrower gap. So a place that symmetry doesn't fix is usually taken from those bands, and is only rough.", "Coordinates of k are in the reciprocal axes of the conventional cell."], "values": {"band_gap_eV": 3.3, "gap_type": "indirect", "valence_top_at": "near k = (0, 0.4, 0)", "conduction_bottom_at": "Γ", "least_direct_gap_eV": 3.33, "least_direct_gap_at": "Γ", "band_gap_with_spin_orbit_eV": 3.29}, "structure": {"cell": {"a": 7.772, "b": 12.456, "c": 6.334, "beta": 114.28}, "sites": [["Cs", "2a", 0, 0, 0], ["Cs", "2b", 0, 0.2814, 0.5], ["In", "2a", 0, 0.636, 0], ["Al", "2b", 0, 0.646, 0.5], ["Se", "4c", 0.1909, 0.7517, 0.8328], ["Se", "4c", 0.1949, 0.5338, 0.3769]], "relaxed_in": "r²SCAN+rVV10", "starting_structure": "a calculated one from the Open Quantum Materials Database"}, "ground_state": {"method": "r²SCAN+rVV10", "program": "dft", "energy_above_hull_meV_per_atom": 36, "band_gap_eV": 2.77, "magnetic_order": "none"}, "notes_on_the_results": {"notes": ["At their nearest, the two edges' k-points lie 0.20 Å⁻¹ apart.", "The gap with spin–orbit coupling is HSE06's, less the 0.01 eV that the coupling takes from the gap in r²SCAN on this structure."]}, "run_times": {"this_property": ["HSE06 single point with band energies (8 atoms, 36 k-points, bands at 9 k-points): 31 s on 16 vCPUs (Intel Xeon).", "r²SCAN single point, 2 runs (8 atoms): 11 s (36 k-points) and 27 s (150 k-points) on 4 vCPUs (Intel Xeon).", "r²SCAN single point with band energies (8 atoms, 36 k-points, bands at 98 k-points): 12 s on 16 vCPUs (Intel Xeon).", "r²SCAN single point with band energies (8 atoms, 36 k-points, bands at 20 k-points): 16 s on 4 vCPUs (Intel Xeon).", "r²SCAN+SOC single point with band energies (8 atoms, 36 k-points, with a search for the band edges over many further k-points): 38 s on 16 vCPUs (Intel Xeon).", "Together these used 25 vCPU-minutes.", "Of these, the runs added for a study of the band edges with spin–orbit coupling (methods run: r²SCAN, r²SCAN+SOC) used 17 vCPU-minutes.", "A calculation may also rest on runs that weren't added for it."]}}